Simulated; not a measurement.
{"material": "amorphous Al₅₁Ti₄₉ oxide", "nominal_atomic_percent": {"Al": 18.58, "O": 63.57, "Ti": 17.85}, "how_its_cells_were_made": "The learned potential PET-MAD-S 1.6 cooled 6 melts of about 97 atoms (starting temperature 3000 to 3700 K) at 66 to 82 K/ps, with its pressure corrected to DFT's, to 45% of their starting temperature, and then to 300 K in a few ps. VASP, in r²SCAN+rVV10 without spin, then relaxed each glass's atoms and volume at 0 K. Springs kept the hot anions from pairing. So fast a quench leaves more disorder than a real glass has, and the composition may really crystallise or unmix.", "cell": "Number 4 of 6. One cell's values scatter about the glass's.", "atoms_in_the_cell": {"Al": 18, "O": 63, "Ti": 18}, "structure": {"method": "A learned potential's quench, last relaxed in r²SCAN+rVV10 by our DFT code.", "cubic_cell_side_angstrom": 10.215, "positions_angstrom": {"Al": [[5.39, 2.22, 9.11], [6.68, 7.5, 4.51], [4.69, 10.04, 0.27], [7.46, 7.49, 7.58], [8.73, 9.67, 5.45], [4.13, 6.37, 6.24], [9.21, 1.65, 7.7], [9.15, 2.37, 4.98], [7.52, 9.78, 2.37], [0.13, 4.24, 10.02], [0.19, 8.91, 8.17], [5.74, 2.14, 2.31], [1.36, 5.83, 8.1], [3.72, 7.27, 3.62], [3.62, 7.02, 8.98], [8.81, 6.94, 2.97], [0.12, 0.79, 3.16], [6.02, 5.43, 10.17]], "O": [[6.59, 9.04, 8.14], [5.82, 3.66, 3.38], [0.49, 5.81, 6.41], [2.06, 4.0, 3.66], [1.34, 4.02, 8.7], [8.63, 4.64, 0.32], [3.74, 8.57, 9.94], [8.86, 8.05, 8.67], [7.11, 1.41, 9.27], [3.44, 3.75, 1.37], [7.0, 6.54, 9.19], [5.1, 6.99, 4.89], [4.6, 8.74, 3.22], [9.89, 7.1, 4.43], [8.51, 3.23, 8.06], [2.44, 7.37, 2.16], [4.97, 1.71, 0.7], [3.95, 4.64, 5.33], [9.26, 5.06, 2.98], [3.99, 5.7, 2.79], [9.28, 7.29, 1.31], [10.08, 5.8, 9.07], [7.57, 8.32, 5.85], [7.85, 3.68, 5.43], [6.37, 9.48, 0.69], [5.56, 5.24, 7.08], [1.38, 7.64, 7.68], [8.66, 0.12, 1.0], [10.2, 3.84, 5.02], [1.23, 2.01, 2.2], [0.74, 1.67, 7.4], [3.32, 10.2, 1.46], [2.96, 2.44, 6.52], [0.49, 1.27, 4.84], [8.49, 1.12, 6.15], [4.7, 0.55, 8.79], [1.0, 9.26, 9.75], [10.19, 9.12, 6.33], [2.73, 9.97, 7.13], [4.04, 2.0, 3.13], [1.05, 4.65, 1.28], [2.72, 0.14, 4.45], [8.9, 10.01, 3.7], [4.38, 5.91, 10.18], [9.25, 2.36, 3.19], [7.26, 2.82, 1.62], [2.1, 6.57, 9.91], [7.4, 8.12, 3.02], [7.55, 5.98, 4.16], [6.31, 3.82, 9.52], [0.79, 9.84, 1.89], [4.41, 7.71, 7.48], [8.06, 5.87, 6.82], [5.11, 10.1, 5.71], [2.01, 1.54, 10.0], [3.11, 5.64, 7.61], [5.79, 2.74, 7.21], [9.79, 2.45, 10.19], [6.67, 5.62, 1.6], [9.35, 0.22, 8.73], [3.85, 3.16, 8.78], [2.67, 7.19, 5.11], [6.27, 0.64, 3.07]], "Ti": [[2.95, 1.99, 1.44], [2.0, 0.96, 5.91], [7.52, 9.82, 9.47], [9.19, 5.35, 5.27], [2.8, 5.59, 1.16], [7.17, 4.14, 7.05], [4.3, 3.82, 7.05], [0.15, 0.55, 0.34], [3.89, 4.04, 3.62], [0.99, 7.47, 5.79], [0.47, 3.72, 2.96], [2.21, 8.74, 0.94], [4.5, 0.11, 3.97], [7.35, 4.5, 2.74], [2.13, 2.44, 8.4], [7.94, 2.95, 10.15], [8.75, 6.58, 9.99], [4.52, 9.59, 7.34]]}}, "density": {"method": "The volume that VASP's r²SCAN+rVV10 gave after the learned potential's quench.", "known_error": "It was 4% from the measured density (root mean square) in 45 oxide glasses and dense films.", "g_per_cm3": 3.67}, "thermal_conductivity": {"method": "Calculated by the harmonic theory of Allen and Feldman, in r²SCAN+rVV10 without spin, by our plane-wave PAW DFT code. That relaxed the cell's atoms again at its volume, to 0.003 eV/Å, and found its force constants by perturbation theory, at 500 eV and Γ. They were interpolated to 4×4×4 wavevectors, with the long-ranged forces of the Born charges. A mode's diffusivity sums its couplings to the others by the heat flux, and we gave that sum's delta function a Gaussian's standard deviation of 1.4 meV, which is four spacings of the lower half of the modes. The modes have Bose–Einstein statistics, and the structure is frozen at every temperature. Anharmonicity, the long free paths of sound waves, any electrons' heat and a film's interfaces are left out.", "known_error": "It usually reads low, and it failed its check on films. For about 55 bulk oxide glasses at room temperature, it gave a median 0.8 of the measured value, and 0.65 to 1.1 for eight in ten. About a quarter of those were measured as diffusivities, which we multiplied by our own heat capacities. For 19 oxide and nitride films the median was 0.8 too, but that range was 0.5 to 1.6, and it predicted the changes between one laboratory's films no better than assuming none. In–Zn and In–Ga–Zn oxides read 0.45 to 0.75, and no oxide of Hf or Zr could be checked. Other temperatures are nearly unchecked, and the cold values can be much lower still, as Si₃N₄'s was at 100 K.", "cautions": ["Some of these results are doubtful; see the notes after them."], "at_300_k_w_per_m_k": 1.34, "along_x_y_and_z_at_300_k_w_per_m_k": [1.33, 1.36, 1.33], "by_temperature_w_per_m_k": {"100 K": 0.523, "150 K": 0.821, "200 K": 1.05, "250 K": 1.22, "300 K": 1.34, "400 K": 1.49, "500 K": 1.58, "600 K": 1.64}, "notes_on_the_results": {"cautions": ["In this cell, the Bragg reflections are near or over our limit for a glass, so there may be some crystalline order.", "In this cell, some interpolated modes away from Γ are imaginary, and are left out."]}}, "dielectric_response": {"method": "Perturbation theory in r²SCAN+rVV10 by our DFT code, on a shifted 2×2×2 mesh, with the ions' part from the harmonic modes at Γ. One soft mode can dominate that part in a cell.", "known_error": "These weren't themselves checked against measurements. In 356 oxide cells both constants were a median 2% above those of a method in VASP, whose static constant erred by about 25% against measured oxides. That one was 1.6 to 1.8 times too high for five of nine films with much La or Zr, and only 0.4 to 0.6 of the four highest measured constants, those of Nb₂O₅, SrTa₂O₆, LaLuO₃ and a bismuth borate.", "electronic_dielectric_constant": 4.25, "static_dielectric_constant": 31.9, "mean_born_charges_e": {"Al": 3.15, "O": -2.24, "Ti": 4.68}}, "run_times": ["r²SCAN+rVV10 relaxation, perturbation theory with a field and Allen–Feldman sums in our DFT code (99 atoms): 340 s on 16 vCPUs (AMD EPYC)."]}